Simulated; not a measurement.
{"material": "amorphous Si₂₉Sn₂₉In₂₆Zn₁₆ oxide", "family": "amorphous oxide semiconductors", "design": {"base": "In", "second": "Sn", "second_percent": 29, "third": "Zn", "third_percent": 16, "fourth": "Si", "fourth_percent": 29}, "nominal_atomic_percent": {"In": 9.59, "O": 63.1, "Si": 10.7, "Sn": 10.7, "Zn": 5.9}, "method": "One cell of this glass, which learned potentials quenched from the melt and DFT then relaxed. One cell's values scatter about the glass's. Springs kept the hot anions from pairing. So fast a quench leaves more disorder than a real glass has, and the composition may really crystallise or unmix. VASP then calculated the cells in r²SCAN+rVV10 at one k-point, without spin. A cell counts as relaxed if no force is over 0.15 eV/Å. A learned potential proposes how the ions follow a strain or a field, and directions in which it slides are pinned. That can leave one cell's modulus a fifth too high. The moduli are Voigt's averages, an upper bound. Neighbours are counted within 1.32 times the cation's usual distance to its three nearest anions, and their means are over the cations. The mean bond length averages each kind of bond's median. The formation energy is from the elements' crystals and molecules, whose runs had their own cutoff and k-meshes, with no correction. The electrons' responses are plain r²SCAN's. ε∞ is from our DFT code, by perturbation theory on a 3×3×3 mesh, with the cells as VASP had relaxed them. The ions' part of κ is VASP's, with Born charges from a finite field at one k-point. The spectrum is VASP's, of independent electrons on a 3×3×3 mesh, with the empty bands raised by HSE06's shift. Tauc's line is fitted where α is 30,000 to 200,000 per cm, and no gap is given where it ends well below the cells' lowest transitions. The index is at 633 nm, from our DFT code's ε∞, with that spectrum's dispersion.", "check_against_measurements": {"summary": "Against measurements on dense films and bulk glasses of oxides and oxynitrides, this method's mean error, and its root-mean-square error in a change, were: density 1% low and 5% (45 cases); Young's modulus 18% low and 21% (29 cases); index 1% high and 3% (34 cases); dielectric constant κ 3% low and 37% (76 cases); Tauc gap 13% low and 23% (31 cases, and 1 with no value). Over amorphous materials of all sorts, they were 1% high and 2% for 50 bond lengths, and 1% high and 13% for 53 coordination numbers. No formation energy or thermal conductivity was compared. Those cases had ε∞ from VASP's finite field at one k-point, so the index and κ with our DFT code's ε∞ haven't been compared with measurements.", "properties": {"density": {"bar": "met", "least_change_taken_as_resolved": "12%"}, "Young's modulus": {"bar": "missed, with an error in a change of 21% (23% among films), against a bar of 11% and 64% for predicting no change", "least_change_taken_as_resolved": "26%"}, "refractive index": {"bar": "missed, with an error in a change of 4.1% among films, against a bar of 3.5% and 19% for predicting no change", "least_change_taken_as_resolved": "7%"}, "dielectric constant κ": {"bar": "missed, with an error in a change of 37% (45% among films), against a bar of 15% and 90% for predicting no change", "least_change_taken_as_resolved": "57%"}, "mean bond length": {"bar": "missed, with an error in a change of 2.7% among films, against a bar of 2% and 22% for predicting no change", "least_change_taken_as_resolved": "4%"}, "mean coordination number": {"bar": "missed, with an error in a change of 13% (15% among films), against a bar of 10% and 69% for predicting no change", "least_change_taken_as_resolved": "17%"}}}, "atoms_in_the_cell": {"In": 10, "O": 65, "Si": 11, "Sn": 11, "Zn": 6}, "density_g_per_cm3": 5.366, "youngs_modulus_gpa": 96.154, "mean_coordination": 5.184, "mean_bond_length_angstrom": 1.995, "formation_energy_ev_per_atom": -2.089, "static_dielectric_constant": 12.619, "refractive_index": 1.936, "bulk_modulus_gpa": 96.15, "shear_modulus_gpa": 36.058, "electronic_dielectric_constant": 3.621, "hse06_gap_between_levels_at_gamma_ev": 2.992, "failures": [], "structure_from_the_learned_potential": {"cubic_cell_side_angstrom": 10.937, "positions_angstrom": {"In": [[7.377, 1.695, 6.878], [0.393, 8.122, 2.767], [7.699, 1.187, 10.73], [2.956, 1.147, 10.888], [3.096, 2.533, 6.878], [5.679, 9.89, 1.805], [4.45, 0.708, 4.807], [9.709, 4.137, 8.401], [6.687, 8.567, 5.556], [4.273, 5.708, 8.939]], "O": [[0.956, 2.946, 6.602], [3.752, 10.249, 0.693], [1.21, 9.262, 1.076], [6.898, 9.735, 3.696], [3.141, 6.905, 4.093], [9.63, 0.822, 0.674], [9.357, 2.339, 6.996], [4.988, 5.297, 4.811], [3.893, 7.161, 7.393], [2.349, 1.164, 4.326], [2.178, 9.076, 3.629], [8.041, 5.338, 8.328], [8.834, 0.568, 3.703], [2.059, 10.452, 9.509], [5.822, 9.858, 7.119], [4.269, 9.258, 9.144], [6.805, 7.067, 7.356], [5.031, 3.87, 9.936], [7.573, 8.62, 9.01], [4.227, 10.274, 3.313], [4.541, 8.68, 5.212], [6.593, 1.001, 5.071], [10.855, 3.328, 0.84], [4.045, 2.435, 1.307], [6.957, 3.927, 5.997], [2.361, 4.262, 4.671], [9.343, 2.542, 9.711], [8.719, 10.303, 6.07], [0.249, 6.208, 3.534], [7.783, 7.022, 4.811], [10.625, 9.502, 4.217], [3.697, 4.488, 7.302], [10.348, 10.103, 9.511], [9.06, 5.688, 1.691], [0.094, 5.429, 9.097], [6.867, 10.152, 0.124], [2.116, 4.302, 2.04], [5.642, 2.342, 7.705], [7.135, 7.529, 1.454], [0.76, 6.293, 0.673], [9.611, 8.298, 1.438], [6.409, 3.491, 3.529], [9.749, 4.924, 6.284], [0.738, 1.515, 10.076], [9.857, 7.948, 7.402], [3.446, 0.352, 6.577], [3.755, 7.157, 0.011], [1.649, 1.254, 1.674], [1.877, 9.109, 6.665], [3.373, 2.084, 9.025], [7.816, 0.278, 8.55], [4.536, 2.743, 5.229], [5.582, 1.144, 9.981], [8.578, 6.817, 10.28], [1.393, 6.153, 6.355], [10.796, 0.851, 5.268], [7.4, 3.033, 0.569], [0.382, 0.585, 7.639], [6.042, 6.519, 9.839], [6.468, 0.98, 2.38], [2.509, 5.066, 9.968], [4.697, 8.038, 2.436], [4.872, 4.994, 1.656], [10.909, 3.558, 3.607], [1.556, 7.547, 9.415]], "Si": [[10.813, 1.751, 6.621], [7.471, 6.841, 8.996], [4.988, 2.454, 9.158], [7.234, 0.389, 3.698], [1.191, 6.043, 10.059], [10.366, 2.119, 10.906], [8.635, 7.054, 0.948], [3.751, 8.46, 3.759], [9.696, 10.653, 4.782], [5.709, 3.849, 4.927], [0.65, 0.163, 9.156]], "Sn": [[2.703, 8.813, 10.572], [9.044, 9.571, 8.005], [7.899, 5.736, 6.272], [6.103, 10.077, 9.165], [5.889, 3.048, 1.721], [3.349, 5.897, 5.907], [10.882, 4.951, 1.94], [5.445, 6.754, 0.923], [0.447, 4.894, 5.142], [3.809, 9.242, 7.134], [1.756, 2.639, 3.152]], "Zn": [[3.354, 4.135, 0.454], [10.266, 9.888, 0.586], [1.558, 10.344, 5.208], [0.785, 7.654, 7.443], [3.483, 5.279, 3.136], [2.424, 10.556, 2.325]]}}, "structure_relaxed_by_dft": {"cubic_cell_side_angstrom": 10.909, "positions_angstrom": {"In": [[7.354, 1.709, 6.866], [0.397, 8.086, 2.775], [7.677, 1.193, 10.68], [2.956, 1.144, 10.865], [3.091, 2.551, 6.839], [5.663, 9.858, 1.8], [4.452, 0.704, 4.803], [9.68, 4.128, 8.372], [6.66, 8.536, 5.541], [4.251, 5.705, 8.924]], "O": [[0.948, 2.975, 6.59], [3.747, 10.217, 0.701], [1.208, 9.225, 1.069], [6.887, 9.706, 3.686], [3.128, 6.874, 4.071], [9.602, 0.803, 0.66], [9.329, 2.345, 6.976], [5.011, 5.309, 4.816], [3.872, 7.157, 7.388], [2.354, 1.166, 4.348], [2.165, 9.038, 3.629], [8.018, 5.334, 8.315], [8.819, 0.572, 3.66], [2.074, 10.419, 9.464], [5.807, 9.848, 7.095], [4.269, 9.205, 9.133], [6.759, 7.041, 7.327], [5.007, 3.869, 9.926], [7.553, 8.592, 8.969], [4.214, 10.229, 3.323], [4.518, 8.629, 5.214], [6.588, 1.0, 5.062], [10.832, 3.319, 0.824], [4.025, 2.422, 1.339], [6.968, 3.912, 5.987], [2.376, 4.221, 4.663], [9.314, 2.536, 9.682], [8.716, 10.307, 6.055], [0.241, 6.178, 3.538], [7.768, 7.005, 4.777], [10.61, 9.487, 4.208], [3.705, 4.488, 7.279], [10.335, 10.059, 9.469], [9.013, 5.653, 1.709], [0.094, 5.444, 9.021], [6.855, 10.127, 0.123], [2.098, 4.294, 2.034], [5.618, 2.352, 7.683], [7.11, 7.515, 1.464], [0.725, 6.263, 0.669], [9.589, 8.269, 1.459], [6.456, 3.515, 3.512], [9.73, 4.92, 6.262], [0.742, 1.501, 10.045], [9.807, 7.907, 7.355], [3.46, 0.366, 6.589], [3.729, 7.125, 0.036], [1.636, 1.241, 1.676], [1.848, 9.097, 6.673], [3.341, 2.096, 9.001], [7.798, 0.284, 8.535], [4.549, 2.746, 5.183], [5.544, 1.138, 9.954], [8.557, 6.803, 10.266], [1.405, 6.142, 6.324], [10.772, 0.887, 5.228], [7.375, 3.035, 0.55], [0.384, 0.595, 7.601], [6.018, 6.514, 9.825], [6.428, 0.982, 2.38], [2.486, 5.043, 9.937], [4.686, 8.007, 2.429], [4.867, 4.968, 1.662], [10.875, 3.527, 3.604], [1.552, 7.531, 9.394]], "Si": [[10.786, 1.769, 6.593], [7.446, 6.824, 8.981], [4.958, 2.457, 9.136], [7.22, 0.391, 3.685], [1.173, 6.028, 10.028], [10.343, 2.103, 10.873], [8.61, 7.03, 0.963], [3.741, 8.434, 3.75], [9.68, 10.649, 4.757], [5.728, 3.853, 4.906], [0.661, 0.155, 9.112]], "Sn": [[2.698, 8.787, 10.55], [9.024, 9.545, 7.972], [7.888, 5.732, 6.25], [6.088, 10.049, 9.138], [5.882, 3.036, 1.728], [3.36, 5.901, 5.889], [10.836, 4.922, 1.95], [5.427, 6.728, 0.933], [0.458, 4.866, 5.137], [3.785, 9.23, 7.127], [1.763, 2.626, 3.149]], "Zn": [[3.325, 4.122, 0.457], [10.242, 9.842, 0.576], [1.544, 10.31, 5.194], [0.77, 7.602, 7.437], [3.482, 5.25, 3.125], [2.404, 10.516, 2.328]]}}, "run_times": ["r²SCAN response to a field in our DFT code, 4 runs (103 atoms): 26 to 37 s each on one H100."]}